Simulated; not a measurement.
{"formula": "BeTe", "space_group": "P4_2/mnm", "property": "band gap", "method": {"name": "HSE06, without phonons or spin–orbit coupling, but for the values that name the coupling", "program": "dft", "known_error": "In our tests on 150 semiconductors to which it gave 1 to 4 eV, HSE06 missed the measured gap by 0.3 eV on average, and was up to about 1 eV too narrow in ionic ones."}, "notes": ["HSE06's band edges were sought on its k-mesh, at points where the ground state's bands lie at or near their edges, and where its own levels pointed to a narrower gap. So a place that symmetry doesn't fix is usually taken from those bands, and is only rough.", "The change that spin–orbit coupling makes to the gap is from HSE06 made self-consistent with it.", "In our tests on 16 gaps under 4 eV, HSE06 with the coupling was 0.2 eV narrower than measured on average, and it can be 1 eV narrower in an ionic crystal.", "Coordinates of k are in the reciprocal axes of the conventional cell."], "values": {"band_gap_eV": 2.67, "gap_type": "indirect", "valence_top_at": "near k = (0.06, 0.06, 0)", "conduction_bottom_at": "near k = (0, 0, 0.3)", "least_direct_gap_eV": 2.94, "least_direct_gap_at": "Γ", "band_gap_with_spin_orbit_eV": 2.36, "least_direct_gap_with_spin_orbit_eV": 2.62}, "measured": ["Measured on BeTe (zincblende, F-43m): band gap 2.7 eV.", "Measured on BeTe (F-43m): band gap 2.8 eV.", "Measured on BeTe (zinc blende, F-43m): smallest direct gap 4.1 eV (300 K, optical reflection)."], "structure": {"cell": {"a": 6.883, "c": 4.013}, "sites": [["Be", "4f", 0.1694, 0.1694, 0], ["Te", "4g", 0.1902, 0.8098, 0]], "relaxed_in": "r²SCAN", "starting_structure": "a calculated one from the Alexandria database"}, "ground_state": {"method": "r²SCAN", "program": "dft", "energy_above_hull_meV_per_atom": 70, "band_gap_eV": 2.31, "band_gap_with_spin_orbit_eV": 2.03, "magnetic_order": "none"}, "notes_on_the_results": {"notes": ["The remaining notes are on the crystal's structure and ground state.", "The crystal lies 70 meV per atom above another structure of this formula, one from the Materials Project in space group F-43m."]}, "run_times": {"this_property": ["HSE06 single point with band energies, 2 runs (8 atoms): 11 s (36 k-points, bands at 2 k-points) and 16 s (54 k-points, bands at 3 k-points) on 16 vCPUs (AMD EPYC).", "HSE06+SOC single point with band energies (8 atoms, 36 k-points, bands at 2 k-points): 51 s on 16 vCPUs (AMD EPYC).", "Together these used 21 vCPU-minutes."]}}